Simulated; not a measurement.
{"formula": "AgIrTeO6", "space_group": "P-31c", "property": "Mössbauer parameters", "of": {"nucleus": "193Ir"}, "method": {"name": "r²SCAN", "program": "dft", "known_error": "These runs use the DFT code's usual PAW data, as the ground state did."}, "notes": ["The hyperfine field rests on the calculated magnetic order, leaves out its orbital and dipolar parts, which can be as large, and isn't given as a value. It has hardly been tested at this nucleus, and may be several times off.", "Spin–orbit coupling is left out, which can move the gradients at and beside Ir and Te. In our tests it moved some heavy elements' by next to nothing, and Bi's in Bi₂Se₃ by over half.", "The gradients are those of the magnetic state, whose order, uneven filling of the orbitals or slight distortion can give a site a gradient or an asymmetry that the structure's symmetry forbids.", "The gradient at Ir depends on how its open d shell is filled, which spin–orbit coupling, left out here, can change. In our tests on four salts of Fe with nearly degenerate d orbitals, the splittings were mostly 1.6 to 3 times too large.", "The remaining notes are on the crystal's structure and ground state.", "The magnetic orders were compared without spin–orbit coupling, which is strong on Ir, and can change which is lowest.", "r²SCAN can choose the wrong magnetic order, or give one to a crystal that really has none."], "caution": "The crystal's structure or ground state is in some doubt; see the notes after the results.", "values": {"sites": {"Ir": {"isomer_shift_mm_per_s": -0.3, "quadrupole_splitting_mm_per_s": -2.51, "Vzz_1e21_V_per_m2": -16.3, "asymmetry": 0.01, "Vzz_axis": "along c", "contact_hyperfine_field_T": null}}}, "structure": {"cell": {"a": 5.224, "c": 9.811}, "sites": [["Ag", "2b", 0, 0, 0], ["Ir", "2c", "1/3", "2/3", 0.25], ["Te", "2d", "2/3", "1/3", 0.25], ["O", "12i", -0.0008, 0.3734, 0.1404]], "relaxed_in": "r²SCAN", "starting_structure": "a calculated one from the Alexandria database"}, "ground_state": {"method": "r²SCAN", "program": "dft", "energy_above_hull_meV_per_atom": 22, "magnetic_order": "antiferromagnetic", "kind_of_order_is_decided_in_this_method": false}, "notes_on_the_results": {"notes": ["The parameters are for atoms at rest. Velocities are for the γ ray of 73 keV. The splitting has the sign of eQVzz, for the ground level's tabulated quadrupole moment Q of +751 mb (Stone, IAEA, INDC(NDS)-0833, 2021).", "At Ir the calculation gives a contact hyperfine field of size 53.2 T.", "By Löwdin's projections in the DFT code, Ir's d orbitals hold 6.81 electrons, and dxy + dx²−y² − (dxz + dyz)/2 − dz² is −0.27, with z along the axis of Vzz. These counts move charge from anions to cations, so they compare only between sites with like neighbours, and to about 0.03 electron. A positive imbalance makes Vzz more positive, but uneven p orbitals, which aren't counted, often outweigh it.", "The isomer shift is against Ir metal, from the density at the nucleus by a straight line that is fitted to the measured shifts of 7 sites. So few sites make the known error itself unsure, and five of them are complex ions, which we calculated in salts of our own choice.", "The remaining notes are on the crystal's structure and ground state.", "The magnetic order is undecided, since the states that were compared may fill their orbitals differently.", "Without a U, the gap in r²SCAN of a compound with moments on an open d shell can be several times too narrow.", "We don't give the band gap with spin–orbit coupling, which is in doubt."]}, "run_times": {"this_property": ["r²SCAN single point with electric field gradients (18 atoms, 864 k-points, spin-polarised): 2.7 min on 16 vCPUs (Intel Xeon).", "r²SCAN single point with electric field gradients on a coarser k-mesh as a check (18 atoms, 405 k-points, spin-polarised): 2.9 min on 16 vCPUs (Intel Xeon).", "r²SCAN single point (18 atoms, 405 k-points, spin-polarised): 1.7 min on 16 vCPUs (AMD EPYC).", "Together these used 2.0 vCPU-hours."]}}